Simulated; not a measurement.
{"formula": "Sr(NO3)2", "space_group": "Pa-3", "property": "electronic permittivity and Born charges", "method": {"name": "HSE06 perturbation theory, with the ions held, on the structure from r²SCAN", "program": "dft", "known_error": "In our tests of HSE06 on 19 crystals without moments, the electronic permittivity was typically 2% from the measured one, and at worst 35% too low."}, "notes": ["The indices and the reflectance, at normal incidence, hold well below the gap and above the vibrations, and the polarisability is by Clausius and Mossotti's relation.", "Tensors have x along a and y in the plane of a and b, and a Born tensor is that of the atom at its site's listed position, with a row for each direction of the field.", "The structure's stability wasn't tested in HSE06.", "The remaining notes are on the crystal's structure and ground state.", "The gap in r²SCAN is typically 20 to 30% too narrow, by our tests."], "structure": {"cell": {"a": 7.767}, "sites": [["Sr", "4a", 0, 0, 0], ["N", "8c", 0.3412, 0.3412, 0.3412], ["O", "24d", 0.0273, 0.7296, 0.7806]], "relaxed_in": "r²SCAN", "starting_structure": "a measured one from the Crystallography Open Database"}, "values": {"electronic_permittivity": 2.42, "refractive_index": 1.56, "principal_refractive_indices": [1.555, 1.555, 1.555], "birefringence": 0.0, "reflectance_below_the_gap": 0.047, "electronic_polarisability_Å3_per_formula_unit": 8.98, "electronic_permittivity_tensor": [[2.42, 0, 0], [0, 2.42, 0], [0, 0, 2.42]], "born_charges_e": [{"site": "Sr", "mean": 2.49, "tensor": [[2.49, -0.26, -0.14], [-0.14, 2.49, -0.26], [-0.26, -0.14, 2.49]]}, {"site": "N", "mean": 2.01, "tensor": [[2.01, -0.74, -0.97], [-0.97, 2.01, -0.74], [-0.74, -0.97, 2.01]]}, {"site": "O", "mean": -1.09, "tensor": [[-1.38, 0.52, -0.47], [0.64, -0.98, -0.03], [-0.39, -0.11, -0.89]]}]}, "measured": ["The measured refractive index is 1.587 (Swanson and Tatge, 1953).", "An index that is measured with visible or near-infrared light lies above its long-wavelength limit, and the more so the nearer the light is to the gap.", "Measured: electronic permittivity 2.46.", "Measured: refractive index 1.567 (at 589.3 nm, 293 K).", "Measured: refractive index 1.586 (single crystal, at 589 nm)."], "ground_state": {"method": "r²SCAN", "program": "dft", "energy_above_hull_meV_per_atom": 0, "magnetic_order": "none"}, "run_times": {"this_property": ["HSE06 single point (36 atoms, 2×2×2 k-mesh): 17 s on 16 vCPUs (AMD EPYC).", "HSE06 DFPT permittivity and Born charges with their ground state (36 atoms, 2×2×2 k-mesh): 4.2 min on 16 vCPUs (AMD EPYC).", "Together these used 71 vCPU-minutes."]}}